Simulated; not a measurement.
{"formula": "BaCu2GeS4", "space_group": "I-42m", "property": "elastic stiffness", "method": {"name": "r²SCAN, from the stresses under strains of about 1% with the atoms relaxed, at 0 K", "program": "dft", "known_error": "In our tests of r²SCAN on semiconductors and insulators without moments, the bulk modulus was typically 6% from the measured one (167 crystals), and the shear modulus 4%, mostly too high (57)."}, "notes": ["The constants are the independent ones, in Voigt's notation, with x along a and y in the plane of a and b.", "The remaining notes are on the crystal's structure and ground state.", "r²SCAN puts Cu's and Ag's filled d levels too high, so such a compound's gap is typically 0.6 to 1.1 eV too narrow, and can close."], "caution": "Some of these results are doubtful; see the notes after them.", "values": {"bulk_modulus_GPa": null, "shear_modulus_GPa": null, "young_modulus_GPa": null, "poisson_ratio": null, "elastically_stable": false, "elastic_constants_GPa": {"C11": 70.8, "C12": 84.8, "C13": 48.4, "C33": 63.1, "C44": 20.6, "C66": 32.5}, "density_g_per_cm3": 4.5}, "measured": ["Measured on Cu2BaGeS4 (trigonal): density 4.32 g/cm³ (experimental density).", "Measured on Cu2BaGeS4 (trigonal): density 4.32 g/cm³ (directly measured, not X-ray).", "Measured on Cu2BaGeS4 (trigonal): density 4.432 g/cm³ (single crystal, calculated from X-ray cell)."], "structure": {"cell": {"a": 6.348, "c": 8.516}, "sites": [["Ba", "2a", 0, 0, 0], ["Cu", "4d", 0, 0.5, 0.25], ["Ge", "2b", 0, 0, 0.5], ["S", "8i", 0.1953, 0.1953, 0.3389]], "relaxed_in": "r²SCAN", "starting_structure": "a calculated one from the Alexandria database"}, "ground_state": {"method": "r²SCAN", "program": "dft", "energy_above_hull_meV_per_atom": 63, "magnetic_order": "none"}, "notes_on_the_results": {"notes": ["The crystal is mechanically unstable, and has no moduli: a strain in the proportions ε₁ = 1, ε₂ = −1 lowers its energy.", "The remaining notes are on the crystal's structure and ground state.", "The crystal lies 63 meV per atom above another structure of this formula, one from the Materials Project in space group P3_121."]}, "run_times": {"this_property": ["r²SCAN relaxation in a fixed cell for the elastic constants, 2 runs (8 atoms, 5×5×5 k-mesh, 5 steps): 15 to 16 s each on 16 vCPUs (Intel Xeon).", "r²SCAN relaxation in a fixed cell for the elastic constants, 3 runs (8 atoms, 5×5×5 k-mesh): from 13 s (3 steps) to 25 s (4 steps) on 4 vCPUs (Intel Xeon), summing to 62 s.", "Together these used 12 vCPU-minutes."]}}